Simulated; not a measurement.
{"formula": "CdZnTe2", "space_group": "I-42d", "property": "point defect", "of": {"defect": "Al on Zn's site"}, "method": {"name": "HSE06 supercell at one k-point, with the atoms held where r²SCAN+rVV10 left them after a search in PBEsol, and corrected for its size", "program": "VASP 6.6.1, with our DFT code for the band gap and the permittivities, and pydefect 0.10.1 for the correction", "known_error": "Twenty donors' levels were 0.13 eV from measured ones on average, but the eight deeper than 0.1 eV were 0.3 off and the worst 1.2."}, "notes": ["Charges from +1 to −1 were calculated, in a supercell of 48 atoms whose images lie 11.8 Å apart. There, at one mean-value k-point, away from Γ, VASP relaxed seven defect structures with PBEsol, and then, with r²SCAN+rVV10, the best at each charge that the defect held. A relaxation stops, often at its first step in the second functional, once it is predicted to gain under 4 meV more in the first or 8 meV in the second, and that gain is counted. One that runs out of steps may have up to 50 meV left. The size correction (after Kumagai and Oba) uses a static permittivity of 10.4 to 10.6 by axis.", "Only the nearest neighbours are listed, so longer bonds may be left out.", "A shallow level's depth isn't the hybrid's own, since the model takes its mass and permittivity from the study in r²SCAN.", "The remaining notes are on the crystal's structure and ground state.", "Only estimates put some other structures of this formula higher, so one may still be lower. They rest partly on a stored DFT result in VASP's r²SCAN+rVV10, shifted by a fit to the scale of our DFT code's r²SCAN+rVV10, and partly on a structure that a learned potential relaxed, and DFT didn't.", "The gap in r²SCAN+rVV10 is typically 20 to 30% too narrow, by our tests.", "With spin–orbit coupling a gap in r²SCAN+rVV10 is usually too narrow, so it needn't be nearer the real one than the gap without."], "structure": {"cell": {"a": 6.321, "c": 12.476}, "sites": [["Cd", "4a", 0, 0, 0], ["Zn", "4b", 0, 0, 0.5], ["Te", "8d", 0.2745, 0.25, 0.125]], "relaxed_in": "r²SCAN+rVV10", "starting_structure": "a calculated one from the Materials Project"}, "values": {"host_band_gap_eV": 1.88, "stable_charges": [1, 0], "transition_levels": [{"charges": "+1/0", "above_valence_band_eV": 1.86, "below_conduction_band_eV": 0.01, "kind": "shallow donor"}]}, "ground_state": {"method": "r²SCAN+rVV10", "program": "our DFT code", "energy_above_hull_meV_per_atom": 4, "magnetic_order": "none"}, "notes_on_the_results": {"notes": ["VASP then ran HSE06 on two of the defect's structures and on the perfect cell, with the atoms held. Those are the states that were stable in r²SCAN or might become so, and the hybrid hasn't tested any other charge. The valence-band top is the perfect cell's highest level, moved by r²SCAN's step from its k-point to the true top, and the gap of 1.9 eV is HSE06's by our DFT code. These values leave out spin–orbit coupling, which narrows the ground state's gap by 0.26 eV.", "As the Fermi level rises through the gap, the defect's charge goes from +1 to 0. (+1/0) is shallow: no deeper state of its electron was found, and a hydrogen-like model with a calculated band mass of 0.12 free-electron masses binds it by roughly 0.014 eV. No negative state was found to be stable in the gap.", "Counting from the valence-band top, the study from r²SCAN+rVV10's energies, in the same gap, has (+1/0) shallow, about 0.014 eV from the conduction-band bottom by a hydrogen-like model.", "At a charge of +1, it has 4 Te at 2.65 Å, where Zn had 4 Te at 2.64 Å.", "At a charge of −1 the extra electrons spread widely from each of the search's usual starting structures that settled in PBEsol, whose conduction band lies too low. So two distorted starting structures were relaxed again at a k-point where that band lies 0.45 eV higher. The lowest structure that kept those electrons localised was relaxed in r²SCAN+rVV10 at the usual k-point, and kept them there too."]}, "run_times": {"this_property": ["Our DFT code, r²SCAN single point, 2 runs (8 atoms): 7 s (36 k-points) and 10 s (147 k-points) on 4 vCPUs (AMD EPYC).", "Our DFT code, r²SCAN single point with band energies, 3 runs (8 atoms): from 8 s (36 k-points, bands at 3 k-points) to 14 s (36 k-points, bands at 39 k-points) on 4 vCPUs, summing to 34 s.", "Our DFT code, HSE06 single point (8 atoms, 75 k-points): 38 s on 16 vCPUs (AMD EPYC).", "Our DFT code, r²SCAN DFPT Γ-point phonons, permittivity and Born charges with their ground state (8 atoms, 5×5×5 k-mesh, 7×7×7 k-mesh for the density and further k-points of its own for the field's response): 1.8 min on 16 vCPUs (AMD EPYC).", "pydefect, finite-size charge corrections, 8 runs: 2 to 3 s each on 4 vCPUs, summing to 17 s.", "Its runs, timed or not, include those on the perfect crystal, and the semilocal search for the defect's structures."]}}